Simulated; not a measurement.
{"formula": "Ag5AuF6", "space_group": "C2/m", "property": "lattice thermal conductivity", "of": {"temperature_K": 300}, "method": {"name": "harmonic phonons by finite displacements in r²SCAN", "program": "Our DFT code for the forces and phonopy 4.13 for the interpolation, with our own scripts for the force constants and sums", "known_error": "In our tests of r²SCAN, 11 of 136 crystals with a measured structure had an imaginary mode, and in 7 crystals whose lowest mode was at 20i to 73i cm⁻¹, VASP's lay within 9 cm⁻¹ of it."}, "notes": ["Wavevectors q are in the reciprocal axes of the conventional cell. After ≡ comes the shortest equivalent one.", "The values leave out spin–orbit coupling.", "The remaining notes are on the crystal's structure and ground state.", "r²SCAN puts Cu's and Ag's filled d levels too high, so such a compound's gap is typically 1 to 2 eV too narrow, and can close."], "structure": {"cell": {"a": 6.181, "b": 10.077, "c": 5.788, "beta": 95.71}, "sites": [["Ag", "2a", 0, 0, 0], ["Ag", "4g", 0, 0.3627, 0], ["Ag", "4h", 0, 0.2139, 0.5], ["Au", "2d", 0, 0.5, 0.5], ["F", "4i", 0.2139, 0, 0.6352], ["F", "8j", 0.1969, 0.1761, 0.194]], "relaxed_in": "r²SCAN", "starting_structure": "a calculated one from the Alexandria database"}, "values": {"conductivity_W_per_m_K": null}, "ground_state": {"method": "r²SCAN", "program": "our DFT code", "energy_above_hull_meV_per_atom": 44, "magnetic_order": "none"}, "notes_on_the_results": {"notes": ["No conductivity was calculated, since the Boltzmann equation needs every phonon to be real.", "There are imaginary modes at 6 of the 6 wavevectors that were calculated. The lowest calculated mode is 52i cm⁻¹ at the zone-boundary point q = (1, 0, 0) ≡ (0, 1, 0). It has 71% of its kinetic energy on Ag, 17% on F and 12% on Au. Ag moves furthest. So the crystal would distort at 0 K, unless zero-point motion prevents it. Heat can make such a structure stable, which harmonic phonons can't show."]}, "run_times": {"this_property": ["Our DFT code, r²SCAN single point, 99 runs: from 13 s (12 atoms, 288 k-points) to 86 s (24 atoms, 144 k-points) on 16 vCPUs, summing to 57 min.", "Our DFT code, r²SCAN DFPT permittivity and Born charges with their ground state (12 atoms, 120 k-points, further k-points of its own for the field's response): 61 s on 16 vCPUs (AMD EPYC).", "phonopy, phonon spectrum and thermal properties from given force constants (12 atoms): 3 s on 4 vCPUs (AMD EPYC).", "phonopy, phonon density of states from given force constants (12 atoms): 2 s on 4 vCPUs (AMD EPYC).", "Together these used 16 vCPU-hours."]}}